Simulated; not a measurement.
{"formula": "KMn(CN)3", "space_group": "P2_1/c", "property": "refractive index and optical absorption", "method": {"name": "r²SCAN by independent particles, moved to HSE06's gap, without excitons, local fields, phonons or spin–orbit coupling", "program": "dft", "known_error": "We have no test on magnets, and in our tests on 54 other crystals with direct gaps over 1.2 eV, it missed the refractive index measured below the gap by 3% on average."}, "notes": ["HSE06 can hold up moments and open a false gap in a compound that is really a metal, as many with one d electron or a mixed valence are.", "The onsets share the error of HSE06's gap. In our tests on 44 magnetic insulators of 3d metals, HSE06 missed the measured gap, mostly an edge of absorption, by 0.7 eV on average, and was usually too wide.", "Coordinates of k are in the reciprocal axes of the conventional cell.", "The remaining notes are on the crystal's structure and ground state.", "r²SCAN can choose the wrong magnetic order, or give one to a crystal that really has none."], "caution": "Some of these results are doubtful; see the notes after them.", "values": {"refractive_index_at_long_wavelengths": 1.95, "electronic_permittivity": 3.8, "refractive_index_at_589_nm": 2.44, "refractive_index_at_589_nm_by_polarisation": {"at 10° from a": 2.32, "along b": 2.35, "nearly perpendicular to the ab plane": 2.63}, "birefringence_at_long_wavelengths": 0.091, "birefringence_at_589_nm": 0.315, "abbe_number": null, "onset_of_direct_absorption_at_1_per_μm_eV": 2.14, "onset_above_band_gap_eV": 0.16, "onset_of_direct_absorption_at_10_per_μm_eV": 2.25, "direct_absorption_at_589_nm_per_μm": 0, "efficiency_of_an_ideal_solar_cell_0.5_μm_thick_by_direct_absorption_percent": 16.1}, "structure": {"cell": {"a": 6.777, "b": 7.376, "c": 11.997, "beta": 123.34}, "sites": [["K", "4e", 0.2178, 0.0769, 0.7447], ["Mn", "2a", 0, 0, 0], ["Mn", "2d", 0.5, 0, 0.5], ["C", "4e", 0.2384, 0.1485, 0.4646], ["C", "4e", 0.3182, 0.7202, 0.9611], ["C", "4e", 0.3836, 0.0179, 0.3137], ["N", "4e", 0.0807, 0.2414, 0.4434], ["N", "4e", 0.205, 0.648, 0.4378], ["N", "4e", 0.3122, 0.032, 0.2002]], "relaxed_in": "r²SCAN", "starting_structure": "a measured one from the Crystallography Open Database"}, "ground_state": {"method": "r²SCAN", "program": "dft", "energy_above_hull_meV_per_atom": 138, "magnetic_order": "ferrimagnetic", "kind_of_order_is_decided_in_this_method": false}, "notes_on_the_results": {"notes": ["Every transition is moved up by 1.63 eV, which makes the least direct gap 2.14 eV, as in HSE06. The band gap in HSE06 is 1.99 eV, and without phonons nothing is absorbed between the two.", "The transition across r²SCAN's least direct gap, at a point near k = (0.25, 0.29, 0.24), is weak: its Kane energy 2|p|²/m is 0.02 eV, as a mean over polarisations. No transition at that point up to 3.0 eV higher has a mean Kane energy of 1 eV.", "The polarisations' onsets lie close together: their spread, from where one reaches 1 per μm to where all do, is 0.03 eV.", "Up to 9 eV, the mean ε₂, smoothed, has 5 peaks, of which the lowest in energy and the most prominent are 3.7 at 2.3 eV, 0.65 at 4.3 eV, 2.0 at 5.3 eV and 3.6 at 6.3 eV.", "The mean index doesn't rise from 656 nm to 486, where it is 2.19 and 2.06, so it has no Abbe number.", "Sunlight (AM1.5G) offers 14.9 mA/cm² above the band gap of 1.99 eV, of which a film 500 nm thick on a mirror, with no reflection at its front, absorbs 10.5 by direct transitions. With only the radiative loss of a perfect absorber with that gap, a film's efficiency would be 16.1%. That is as uncertain as the absorption near the edge.", "The shift exceeds the gap that it corrects, so the strength of the absorption near the edge is uncertain. Where that absorption is strong, the index is uncertain too, even at long wavelengths. In a magnet one shift for all transitions is crude, and those within an ion's own shell, which colour many such crystals, are missing.", "The remaining notes are on the crystal's structure and ground state.", "The magnetic order is undecided, since the lowest states are too close to rank with confidence.", "Against the structure on which the magnetic orders were first compared, the lowest one's relaxation strains the crystal by up to 3.0% and shifts atoms by up to 0.08 Å.", "Calculated moments can open a gap as narrow as this crystal's in one that is really a metal, as r²SCAN's do in TaSe₂, though a real gap may also be wider."]}, "run_times": {"this_property": ["HSE06 single point with band energies (32 atoms, 18 k-points, bands at 8 k-points, spin-polarised): 2.0 min on 16 vCPUs (AMD EPYC).", "r²SCAN single point with independent-particle optics, 2 runs (32 atoms, 90 k-points, spin-polarised): 1.9 min (1 k-point for the optics, 62 empty bands) and 20 min (123 empty bands) on 16 vCPUs (AMD EPYC).", "Together these used 6.4 vCPU-hours."]}}